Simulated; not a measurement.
{"material": "amorphous SiO₂/largely crystalline HfO₂ with an oxide layer of 75% Gd and 25% V", "family": "dipole layers between amorphous silica and largely crystalline hafnia", "design": {"dopant": "V", "codopant": "Gd", "share": 75}, "added_cations_1e14_per_cm2": {"Gd": 5.44, "V": 1.81}, "method": "Learned potentials made this structure. NEP89 quenched the two films, and PET-MAD relaxed them, and then, with every mass set to 25 u, melted the middle of the stack at 5000 K, held it at 3200 K for 4.5 ps, cooled it to 1400 K in 9 ps and then to 100 K, and relaxed it. r²SCAN in VASP at 420 eV (PAW, Γ point, dipole correction) then relaxed it for up to 12 steps, towards 0.12 eV/Å. Atoms tagged 0 stayed where the potentials put them, and those tagged 2 moved as one body. A threshold shift is the vacuum step of a blank, which is the same stack with a layer of HfO₂, less this stack's. The learned potential is poor for open 4f shells, so it melted Y in place of Gd, and only the DFT relaxation tells the two apart. There Gd is trivalent, with its 4f electrons held in the core, so their levels are left out of the gap. Our DFT code has no PAW file of Eu, Gd or Yb with 4f in the core, so VASP calculated these cells. The undoped ones are our DFT code's.", "check_against_measurements": {"summary": "This method missed its check against measured shifts twice. At first, against the stack with no layer, only three of La, Al, Y, Mg and Sc had the right sign, where four were asked. The blank was brought in after that, and Ti, Ta, Sr and three lanthanides were tried, the last with Y standing in for them in the melt. Differences between layers were then 0.32 V off (root mean square), where 0.25 was allowed and predicting no change gives 0.44. Against the blank, ten of the 11 shifts were too negative, and two of the three measured as positive weren't reproduced. The most negative shift was about twice the largest reported for it, and for the four new elements with negative measured shifts, differences were no better than predicting none. So the check supports a large change's direction, and not its size. Most measured doses are unknown, and two values are inferred from abstracts. The other elements, and the gap, thickness and energy, are unchecked.", "properties": {"threshold shift": {"bar": "missed, with differences between layers 0.32 V off, where 0.25 was allowed and predicting no change gives 0.44, and two of three measured positive shifts not reproduced", "least_change_taken_as_resolved": "0.75 V"}}}, "limits": "There is no silicon channel, gate metal or fixed charge, and the layer was put at the interface by hand. The potentials have no explicit long-range electrostatics. PET-MAD's energies favour large dipoles more than r²SCAN's do, so it probably exaggerates differences between layers. The slab's free faces can set its gap. The melt's height is fixed by an assumed volume for each oxide, which the added thickness mostly repeats.", "zero_of_the_shifts": "The blank only adds HfO₂ to HfO₂, which should shift nothing, yet its vacuum step lies 0.26 ± 0.05 V from that of the stack with no layer, for an unknown cause. So the zero of these shifts is unsure by about that much, and those from the blank were mostly more negative than the measured ones.", "cells": 128, "threshold_shift_V": {"mean": -0.349, "standard_error": 0.066}, "added_thickness_angstrom": {"mean": 2.868, "standard_error": 0.025}, "slab_gap_r2SCAN_plus_HSE06_opening_eV": {"mean": 3.407, "standard_error": 0.054}, "energy_per_cation_from_crystalline_oxide_eV": {"mean": -0.213, "standard_error": 0.035}, "single_cells_shifts_V": [1.2, -1.08, -0.01, -1.45, -0.75, -0.0, -0.74, -1.3, -0.02, -0.42, -1.33, -0.88, -0.14, -0.37, 1.9, -0.26, -1.03, -0.47, -0.89, 0.28, -1.16, -1.18, -1.2, -0.65, 0.06, -0.55, 0.81, -0.43, -0.48, -0.54, 0.23, 0.02, 0.66, 0.87, -0.91, 0.26, -1.0, -0.1, 0.14, -0.53, -1.01, -0.19, -0.49, -0.72, 0.02, -0.25, 0.34, -1.23, 0.19, -0.24, 0.16, -0.07, -1.11, 0.4, -1.26, -0.58, -0.19, -1.9, -0.18, 0.59, -1.55, 0.64, 0.54, 0.4, -0.65, -0.45, 0.69, -0.69, -1.08, 0.5, 0.15, 0.11, 0.97, -0.69, -0.33, -1.21, -0.56, -0.36, -0.5, -0.92, -1.0, -0.03, 0.3, -1.48, 0.76, -1.08, -0.54, -0.34, -2.14, -0.6, 0.72, -1.48, 0.24, 0.61, 0.24, -0.41, -2.7, 0.84, -0.64, -1.32, 0.47, -0.39, -0.13, -1.38, -0.37, -0.15, -0.64, -0.05, -1.02, -0.83, 0.13, -0.77, 1.24, 0.16, -0.93, -1.53, 0.18, -0.36, -0.43, -0.7, 0.86, -0.87, -0.83, -0.23, -1.22, 0.63, 0.15, 0.52], "report": "Means over 128 cells, each ± its standard error. Learned potentials melted, quenched and relaxed them, and r²SCAN relaxed their middles further.\nThreshold shift from the blank: −0.35 ± 0.07 V. Single cells scatter by 0.75 V, with quartiles of −0.88, −0.38 and +0.16 V.\nThat is a dipole of −0.13 ± 0.02 D for each added cation, counted positive where the hafnia's side is positive.\nFrom the stack with no layer, the shift would be −0.08 ± 0.07 V. The check against measurements didn't settle which zero is better.\nFormal ionic charges on the same atoms, with no electronic screening, would give −0.21 ± 0.30 V from the blank.\nMeasured with Gd alone, in other stacks: about −0.35 V from a cap of unknown dose, though +0.11 V without the gate's silicon overlayer (Caraveo-Frescas et al., Applied Physics Letters, 2012).\nNo measured shift was compared for V.\nGd: effective coordination number 5.3, with Gd–O bonds of 2.29 Å. Of its oxygens, 40% also bind Si and 55% Hf. Its depths have a standard deviation of 2.0 Å.\nV: effective coordination number 4.0, with V–O bonds of 1.74 Å. Of its oxygens, 17% also bind Si and 49% Hf. Its depths have a standard deviation of 1.5 Å.\nAgainst the stack with no layer, Si–O–Si bridges change by −1.8 ± 0.2 a cell, and oxygens on just one Si by +3.6 ± 0.3. Against the blank, whose HfO₂ itself opens about two bridges, they change by +0.3 ± 0.2 and −0.5 ± 0.4.\nThickness added to the stack with no layer: +2.87 ± 0.03 Å. The melt was held 2.93 Å taller, by an assumed 40.3 Å³ for each added cation with its oxygen, so this thickness mostly repeats an input.\nGap of the whole slab: 3.41 ± 0.05 eV, against 5.09 in the blank. It is r²SCAN's mean of 2.19 eV, plus the 1.21 eV that HSE06 adds in 4 of the cells.\nIn r²SCAN the highest filled state lies 93% on O, with 32% in the two unmelted outer layers. In r²SCAN the lowest empty state lies 77% on V, 17% on O, with 1% in the two unmelted outer layers. A state's shares are of its weight inside VASP's PAW spheres, and another division would give other shares.\nEnergy to take in a cation from Gd₂O₃ (space group 206, relaxed in r²SCAN in VASP) and V₂O₅ (space group 59, relaxed in r²SCAN in VASP): −0.21 ± 0.03 eV. It includes what the fast quench leaves in the glass.\nThe learned potential is poor for open 4f shells, so it melted Y in place of Gd, and only the DFT relaxation tells the two apart. The undoped ones are our DFT code's.\nr²SCAN's root mean square force on the melted atoms was 0.32 eV/Å before it relaxed them. The largest force left in a cell has a median of 0.21 eV/Å, and is at most 1.14.", "run_times": ["melt and quench of 2 cells with the learned potential PET-MAD, 64 runs (166 atoms): 2,123 to 7,068 s each on 4 vCPUs (AMD EPYC, Intel Xeon).", "r²SCAN relaxation in VASP, 128 runs (166 atoms): 1,186 to 7,533 s each on 16 vCPUs (AMD EPYC, Intel Xeon).", "HSE06 single point in VASP, 4 runs (166 atoms): 1,596 to 2,105 s each on 16 vCPUs (AMD EPYC)."]}